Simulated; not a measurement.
{"formula": "CaF2", "space_group": "Fm-3m", "property": "the elastic constants, and the bulk, shear and Young's moduli, in a hybrid", "method": {"name": "small strains in a hybrid, starting from the crystal as relaxed in B3LYP", "program": "dft", "run_in": "B3LYP", "as_run": ["The DFT code strained the relaxed crystal in B3LYP. Its stresses are corrected for a coarse k-mesh by runs of r²SCAN."], "in_general": "The crystal is strained slightly along each independent direction, in the hybrid that relaxed it and its own magnetic order. Each cell's atoms are relaxed on a coarse k-mesh, and r²SCAN's change of stress on a fine one corrects for that, except in a magnetic or correlated insulator, or where a strain nearly closes r²SCAN's gap. The moduli are Hill's means at 0 K. The DFT code relaxes the crystal and each strained cell's atoms, and gives the stresses. Our own scripts combine them and fit the constants."}, "notes": ["The DFT code strained the relaxed crystal in B3LYP. Its stresses are corrected for a coarse k-mesh by runs of r²SCAN."], "values": {"bulk_modulus_in_GPa": 82, "shear_modulus_in_GPa": 41, "Young's_modulus_in_GPa": 106}, "structure": {"cell": {"a": 5.497}, "sites": [["Ca", "4a", 0, 0, 0], ["F", "8c", 0.25, 0.25, 0.25]], "relaxed_in": "B3LYP", "starting_structure": "a measured one from the Crystallography Open Database"}, "notes_on_the_results": {"notes": ["Elastic constants in GPa (atoms relaxed under strains of about 1%): C₁₁ = 162, C₁₂ = 42.4, C₄₄ = 31.8.", "A polycrystal, by Hill's mean: bulk modulus 82.4 GPa, shear modulus 41.1 GPa, Young's modulus 106 GPa, Poisson's ratio 0.29.", "Held at the hybrid's lattice and not its own, and with its atoms relaxed, r²SCAN gives a bulk modulus of 77.4 GPa and a shear modulus of 41.2 GPa."]}, "run_times": {"this_calculation": ["r²SCAN relaxation in a fixed cell for the elastic constants, 3 runs (3 atoms, 432 k-points): from 1 s (1 step) to 7 s (3 steps) on 4 vCPUs, summing to 11 s.", "B3LYP relaxation in a fixed cell for the elastic constants, 2 runs (3 atoms, 4×4×4 k-mesh, 1 step): 2 s each on 16 vCPUs (AMD EPYC).", "r²SCAN single point for the elastic constants, 4 runs (3 atoms): from 1 s (4×4×4 k-mesh) to 1 s (432 k-points) on 4 vCPUs (AMD EPYC), summing to 4 s.", "Together these used 2.1 vCPU-minutes."]}}